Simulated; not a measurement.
{"formula": "MoFe4Ir", "space_group": "F-43m", "property": "orbital make-up of the electronic states", "method": {"name": "r²SCAN, with Löwdin's projections of the states", "program": "our DFT code", "known_error": "In our tests on 61 crystals, our DFT code and VASP agreed within 0.05 eV on a centre and 1 point on a share nine times in ten, but another choice of orbitals often changes a share by 10 to 60% of itself, and typically moves a centre by 0.1 eV, or by 0.3 for an early metal's d and 0.7 for a metal's p."}, "notes": ["Our DFT code projects the states on free atoms' orbitals, made orthogonal by Löwdin's method, and our own script averages over energy, so counts and shares are approximate.", "A shell's centre is the mean energy of the middle 80% of its filled states, over all its element's atoms, and its marks are the means around their 10% and 90% points. Its count includes its share of the bonds, so a formally empty shell has one too.", "Energies are from the Fermi level, and states are counted down to −12 eV, or −17 for Mo 4d. A shell may have gaps between its marks, so its centre is a mean and needn't be a level. Weight in a distant band can pull a mark far out, and the centre too.", "Densities of states are of both spins, and are converged to about 5%, except beside narrow peaks and in dips. Those at the Fermi level are averaged over about 0.1 eV, so beside a steep edge they take in its tail.", "The rest of the states lies in shells that aren't named, such as most elements' outer s, or in no orbital, as between the atoms. Most metals' empty p shells aren't projected on, so their neighbours' counts and shares take in part of that weight.", "These states are calculated without spin–orbit coupling, which would split Ir 5d.", "The remaining notes are on the crystal's structure and ground state.", "r²SCAN puts the magnetic metals Cr, Fe and Co too low in energy beside many of their compounds, so one that has been made can seem unstable, most of all where that element is among its competing phases.", "r²SCAN can give a metal moments that are too large, or that the real one lacks, and can choose the wrong order."], "structure": {"cell": {"a": 6.703}, "sites": [["Mo", "4a", 0, 0, 0], ["Fe", "16e", 0.6253, 0.6253, 0.6253], ["Ir", "4c", 0.25, 0.25, 0.25]], "relaxed_in": "r²SCAN", "starting_structure": "a calculated one from the Alexandria database"}, "values": {"filled_shells": {"Mo 4d": {"electrons_per_atom": 5.3, "centre_eV": -2.86, "lower_mark_eV": -5.3, "upper_mark_eV": -0.5}, "Fe 3d": {"electrons_per_atom": 6.7, "centre_eV": -2.65, "lower_mark_eV": -4.9, "upper_mark_eV": -0.7}, "Ir 5d": {"electrons_per_atom": 8.0, "centre_eV": -3.13, "lower_mark_eV": -5.2, "upper_mark_eV": -0.8}}, "states_at_the_fermi_level_per_eV_per_atom": 0.76, "mean_states_per_eV_per_atom_in_ranges_from_the_fermi_level": {"−1.5 to 0 eV": 1.2, "−0.3 to 0 eV": 1.0, "0 to 0.3 eV": 0.74, "0 to 1.5 eV": 0.75}, "shares_at_the_fermi_level_percent": {"Fe 3d": 53, "Mo 4d": 24, "Ir 5d": 16, "the rest": 7}, "states_at_the_fermi_level_per_eV_per_atom_of_its_element": {"Mo 4d": 1.08, "Fe 3d": 0.61, "Ir 5d": 0.73}}, "ground_state": {"method": "r²SCAN", "program": "our DFT code", "energy_above_hull_meV_per_atom": 147, "magnetic_order": "ferrimagnetic"}, "notes_on_the_results": {"notes": ["Within 1.5 eV of the Fermi level the density of states, per eV and atom and averaged over about 0.1 eV, is highest (2.06) at −1.30 eV. Within 1.5 eV of the Fermi level it is lowest (0.50) at +0.60 eV."]}, "run_times": {"this_property": ["Our DFT code, r²SCAN single point with density of states (6 atoms, 9×9×9 k-mesh, 17×17×17 k-mesh for the density of states, spin-polarised): 76 s on 4 vCPUs (AMD EPYC)."]}}